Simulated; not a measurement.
{"formula": "Sc2CoRh5B2", "space_group": "P4/mbm", "property": "orbital make-up of the electronic states", "method": {"name": "r²SCAN, with Löwdin's projections of the states", "program": "our DFT code", "known_error": "In our tests on 61 crystals, our DFT code and VASP agreed within 0.05 eV on a centre and 1 point on a share nine times in ten, but another choice of orbitals often changes a share by 10 to 60% of itself, and typically moves a centre by 0.1 eV, or by 0.3 for an early metal's d and 0.7 for a metal's p."}, "notes": ["Our DFT code projects the states on free atoms' orbitals, made orthogonal by Löwdin's method, and our own script averages over energy, so counts and shares are approximate.", "A shell's centre is the mean energy of the middle 80% of its filled states, over all its element's atoms, and its marks are the means around their 10% and 90% points. Its count includes its share of the bonds, so a formally empty shell has one too.", "Energies are from the Fermi level, and states are counted down to −12 eV, or −17 for Sc 3d and B 2p. A shell may have gaps between its marks, so its centre is a mean and needn't be a level. Weight in a distant band can pull a mark far out, and the centre too.", "Densities of states are of both spins, and are converged to about 5%, except beside narrow peaks and in dips. Those at the Fermi level are averaged over about 0.1 eV, so beside a steep edge they take in its tail.", "The rest of the states lies in shells that aren't named, such as most elements' outer s, or in no orbital, as between the atoms. Most metals' empty p shells aren't projected on, so their neighbours' counts and shares take in part of that weight.", "The d shell of Sc is wide enough to take in part of the neighbours' states, so its weight in the filled states and at the Fermi level can be too high.", "The remaining notes are on the crystal's structure and ground state.", "r²SCAN can give a metal moments that are too large, or that the real one lacks, and can choose the wrong order."], "values": {"filled_shells": {"Sc 3d": {"electrons_per_atom": 1.7, "centre_eV": -2.91, "lower_mark_eV": -5.8, "upper_mark_eV": -0.7}, "Co 3d": {"electrons_per_atom": 7.5, "centre_eV": -3.07, "lower_mark_eV": -4.9, "upper_mark_eV": -0.8}, "Rh 4d": {"electrons_per_atom": 8.3, "centre_eV": -3.16, "lower_mark_eV": -5.5, "upper_mark_eV": -1.2}, "B 2p": {"electrons_per_atom": 2.5, "centre_eV": -4.44, "lower_mark_eV": -6.3, "upper_mark_eV": -1.3}}, "states_at_the_fermi_level_per_eV_per_atom": 0.49, "mean_states_per_eV_per_atom_in_ranges_from_the_fermi_level": {"−1.5 to 0 eV": 0.63, "−0.3 to 0 eV": 0.53, "0 to 0.3 eV": 0.49, "0 to 1.5 eV": 0.55}, "shares_at_the_fermi_level_percent": {"Rh 4d": 54, "Co 3d": 17, "Sc 3d": 11, "B 2p": 8, "the rest": 10}, "states_at_the_fermi_level_per_eV_per_atom_of_its_element": {"Sc 3d": 0.27, "Co 3d": 0.85, "Rh 4d": 0.53, "B 2p": 0.19}}, "structure": {"cell": {"a": 9.225, "c": 3.064}, "sites": [["Sc", "4g", 0.1748, 0.6748, 0], ["Co", "2a", 0, 0, 0], ["Rh", "2c", 0, 0.5, 0.5], ["Rh", "8j", 0.0714, 0.2163, 0.5], ["B", "4g", 0.374, 0.874, 0]], "relaxed_in": "r²SCAN", "starting_structure": "a calculated one from the Alexandria database"}, "ground_state": {"method": "r²SCAN", "program": "our DFT code", "energy_above_hull_meV_per_atom": 0, "magnetic_order": "antiferromagnetic"}, "notes_on_the_results": {"notes": ["Within 1.5 eV of the Fermi level the density of states, per eV and atom and averaged over about 0.1 eV, is highest (1.10) at −1.45 eV. Within 1.5 eV of the Fermi level it is lowest (0.26) at +0.60 eV."]}, "run_times": {"this_property": ["Our DFT code, r²SCAN single point with density of states (80 atoms, 48 k-points, 294-point k-mesh for the density of states, spin-polarised): 13 min on 16 vCPUs (Intel Xeon)."]}}